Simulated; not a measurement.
{"formula": "BaPtSi", "space_group": "P2_13", "property": "core-level binding energy in X-ray photoemission", "of": {"line": "Ba 3d5/2"}, "method": {"name": "HSE06 without the valence electrons' spin–orbit coupling, with a core electron lifted to the Fermi level on one atom in a supercell of 24 atoms, and the valence electrons relaxed (ΔSCF)", "program": "dft", "known_error": "In our tests without moments, this calculation in HSE06 put 15 measured lines of elements past Ti too low by 0.4 to 2.8 eV, and in our runs it put the 3d lines of Ba and Cs about 5 eV below estimates that add r²SCAN's shift to the metal's measured line, so only differences between one element's crystals should be set against measurements."}, "notes": ["The energies are the calculation's own, with no measured line to set their scale. In the supercell, the DFT code's search for a lower state of the electrons was off. Satellites, vibrations and surfaces are left out."], "structure": {"cell": {"a": 6.677}, "sites": [["Ba", "4a", 0.3634, 0.3634, 0.3634], ["Pt", "4a", 0.0944, 0.0944, 0.0944], ["Si", "4a", 0.6528, 0.6528, 0.6528]], "relaxed_in": "r²SCAN", "starting_structure": "a calculated one from the Materials Project"}, "values": {"binding_energy_from_the_fermi_level_eV": 775.64, "counted_from": "the Fermi level"}, "ground_state": {"method": "r²SCAN", "program": "dft", "energy_above_hull_meV_per_atom": 0, "magnetic_order": "none"}, "notes_on_the_results": {"notes": ["The same calculation in plain r²SCAN gives 778.57 eV. Part of that difference is the core's own, and alike in all of the element's crystals."]}, "run_times": {"this_property": ["HSE06 single point (12 atoms, 128 k-points): 82 s on 16 vCPUs (AMD EPYC).", "HSE06 ΔSCF core-level binding energy from a ground state and a spin-polarised core-hole run (24 atoms, 4×4×4 k-mesh): 14 min on 32 vCPUs (AMD EPYC).", "r²SCAN single point (12 atoms, 128 k-points): 13 s on 4 vCPUs (AMD EPYC).", "r²SCAN ΔSCF core-level binding energy from a ground state and a spin-polarised core-hole run (24 atoms, 4×4×4 k-mesh): 79 s on 16 vCPUs (AMD EPYC).", "Together these used 8.0 vCPU-hours."]}}